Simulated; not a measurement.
{"formula": "TaWTe4", "space_group": "Cm", "property": "orbital make-up of the electronic states", "method": {"name": "r²SCAN+rVV10, with Löwdin's projections of the states", "program": "our DFT code", "known_error": "In our tests on 61 crystals, our DFT code and VASP agreed within 0.05 eV on a centre and 1 point on a share nine times in ten, but another choice of orbitals often changes a share by 10 to 60% of itself, and typically moves a centre by 0.1 eV, or by 0.3 for an early metal's d and 0.7 for a metal's p."}, "notes": ["Our DFT code projects the states on free atoms' orbitals, made orthogonal by Löwdin's method, and our own script averages over energy, so counts and shares are approximate.", "A shell's centre is the mean energy of the middle 80% of its filled states, over all its element's atoms, and its marks are the means around their 10% and 90% points. Its count includes its share of the bonds, so a formally empty shell has one too.", "Energies are from the Fermi level, and states are counted down to −17 eV. A shell may have gaps between its marks, so its centre is a mean and needn't be a level. Weight in a distant band can pull a mark far out, and the centre too.", "Densities of states are of both spins, and are converged to about 5%, except beside narrow peaks and in dips. Those at the Fermi level are averaged over about 0.1 eV, so beside a steep edge they take in its tail.", "The rest of the states lies in shells that aren't named, such as most elements' outer s, or in no orbital, as between the atoms. Most metals' empty p shells aren't projected on, so their neighbours' counts and shares take in part of that weight.", "These states are calculated without spin–orbit coupling, which would split Ta 5d, Te 5p and W 5d."], "structure": {"cell": {"a": 14.5, "b": 3.541, "c": 6.491, "beta": 109.9}, "sites": [["Ta", "2a", 0, 0, 0], ["W", "2a", 0.4867, 0, 0.6319], ["Te", "2a", 0.0961, 0, 0.4724], ["Te", "2a", 0.3904, 0, 0.1705], ["Te", "2a", 0.6468, 0, 1.0092], ["Te", "2a", 0.8417, 0, 0.6173]], "relaxed_in": "r²SCAN+rVV10", "starting_structure": "a calculated one from the Alexandria database"}, "values": {"filled_shells": {"Ta 5d": {"electrons_per_atom": 4.1, "centre_eV": -2.41, "lower_mark_eV": null, "upper_mark_eV": -0.6}, "W 5d": {"electrons_per_atom": 5.1, "centre_eV": -2.46, "lower_mark_eV": -6.3, "upper_mark_eV": -0.6}, "Te 5s": {"electrons_per_atom": 1.8, "centre_eV": -11.36, "lower_mark_eV": -12.6, "upper_mark_eV": -7.0}, "Te 5p": {"electrons_per_atom": 4.1, "centre_eV": -3.1, "lower_mark_eV": -5.4, "upper_mark_eV": -0.9}}, "states_at_the_fermi_level_per_eV_per_atom": 0.38, "mean_states_per_eV_per_atom_in_ranges_from_the_fermi_level": {"−1.5 to 0 eV": 0.72, "−0.3 to 0 eV": 0.4, "0 to 0.3 eV": 0.33, "0 to 1.5 eV": 0.3}, "shares_at_the_fermi_level_percent": {"Te 5p": 45, "W 5d": 26, "Ta 5d": 25, "Te 5s": 2, "the rest": 2}, "states_at_the_fermi_level_per_eV_per_atom_of_its_element": {"Ta 5d": 0.57, "W 5d": 0.6, "Te 5s": 0.011, "Te 5p": 0.26}}, "ground_state": {"method": "r²SCAN+rVV10", "program": "our DFT code", "energy_above_hull_meV_per_atom": 10, "magnetic_order": "none"}, "notes_on_the_results": {"notes": ["Part of Ta 5d lies far down, among the s bands, which pull its lower mark down to −7.1 eV, so that isn't given as a value.", "Within 1.5 eV of the Fermi level the density of states, per eV and atom and averaged over about 0.1 eV, is highest (0.98) at −0.85 eV. Within 1.5 eV of the Fermi level it is lowest (0.20) at +0.55 eV."]}, "run_times": {"this_property": ["Our DFT code, r²SCAN+rVV10 single point with density of states (6 atoms, 600 k-points, 3,971-point k-mesh for the density of states): 99 s on 16 vCPUs (AMD EPYC)."]}}